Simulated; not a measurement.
{"formula": "Y3TaO7", "space_group": "C222_1", "property": "point defect", "of": {"defect": "Y vacancy", "site": ["Y", "4a", -0.0324, 0, 0]}, "method": {"name": "r²SCAN supercell at one k-point, searched from several starting structures in PBEsol, corrected for its size, and set against HSE06's band edges", "program": "VASP 6.6.1, with our DFT code for the band edges and the permittivity, our DFT code for the search for higher spins, and pydefect 0.10.1 for the correction", "known_error": "This sort of defect wasn't checked systematically, but donors' levels deeper than 0.1 eV were 0.4 eV from measured ones on average, and anion vacancies' 0.6 eV, and localised holes were up to 0.8 eV too deep; formation energies were 0.5 eV off for Schottky and Frenkel pairs, nearly all in halides, and a like calculation of neutral oxygen vacancies was 0.8 eV off."}, "notes": ["At a charge of −1 or above, the vacancy's holes can bond the anions around it in many ways. So further starting structures brought those anions together, or moved one towards the empty site. The most promising new structures, if any, were also relaxed in r²SCAN, and count where it finds them clearly lower. A still lower one isn't ruled out.", "The remaining notes are on the crystal's structure and ground state.", "In a wide-gap oxide of Ti, V, Nb, Ta, Mo or W, the gap in r²SCAN is typically 0 to 15% below the measured edge of absorption, by our tests."], "caution": "Some of these results are doubtful; see the notes after them.", "values": {"host_band_gap_eV": 5.15, "stable_charges": null, "transition_levels": [{"charges": "+2/0", "above_valence_band_eV": 0.8, "below_conduction_band_eV": 4.35}, {"charges": "0/-1", "above_valence_band_eV": null, "below_conduction_band_eV": null}, {"charges": "-1/-2", "above_valence_band_eV": null, "below_conduction_band_eV": null}, {"charges": "-2/-3", "above_valence_band_eV": 1.38, "below_conduction_band_eV": 3.76, "kind": "hole localised at the defect"}], "formation_energy_with_fermi_level_at_valence_band_top_eV": {"+2": 3.82, "+1": 4.65, "0": null, "-1": null, "-2": 7.62, "-3": 9.0}, "formation_energy_with_fermi_level_in_mid_gap_eV": 1.28, "growth_for_these_energies": {"favours_the_defect": "most", "chemical_potentials_from_elements_at_0_K_eV": {"Y": -8.1}, "in_equilibrium_with": ["O₂ gas at 1000 K and 1 bar", "solid YTaO₄ from the Materials Project"]}, "opposite_growth": {"chemical_potentials_from_elements_at_0_K_eV": {"Y": -2.58}, "in_equilibrium_with": ["elemental Ta", "solid Y₂O₃ from the Materials Project"], "adds_to_formation_energy_eV": 5.52}, "unpaired_electrons": {"+2": 1, "0": null, "-1": 0, "-2": 1, "-3": 0}}, "structure": {"cell": {"a": 7.505, "b": 10.491, "c": 7.432}, "sites": [["Y", "4a", -0.0324, 0, 0], ["Y", "8c", 0.2328, 0.2675, 0.2579], ["Ta", "4a", 0.4982, 0, 0], ["O", "4b", 0, 0.1396, 0.25], ["O", "4b", 0, 0.433, 0.25], ["O", "4b", 0, 0.8712, 0.25], ["O", "8c", 0.1804, 0.3717, 0.5425], ["O", "8c", 0.2046, 0.3772, 0.9755]], "relaxed_in": "r²SCAN", "starting_structure": "a measured one from the Crystallography Open Database"}, "ground_state": {"method": "r²SCAN", "program": "our DFT code", "energy_above_hull_meV_per_atom": 0, "magnetic_order": "none"}, "notes_on_the_results": {"notes": ["Charges from +3 to −3 were calculated, in a supercell of 66 atoms whose images lie 9.8 Å apart. There, at one mean-value k-point, away from Γ, VASP relaxed 60 defect structures with PBEsol, and then, with r²SCAN, the best at each charge that the defect held. A relaxation stops, often at its first step in the second functional, once it is predicted to gain under 4 meV more in the first or 8 meV in the second, and that gain is counted. One that runs out of steps may have up to 50 meV left. The size correction (after Kumagai and Oba) uses a static permittivity of 22 to 24 by axis. Of two sites it is on the one that is lowest at a charge of −3, by 0.40 eV in PBEsol. Its other charges were started only there, and on another site its levels may differ.", "Aligned by the mean electrostatic potential, HSE06's valence-band top lies 0.73 eV below r²SCAN's, and its conduction-band bottom 0.34 eV above r²SCAN's, whose gap is 4.08 eV with the supercell's settings. These values leave out spin–orbit coupling, which narrows the ground state's gap by 0.07 eV. Unless it is said below, a deep level stays put while those edges move, so its depth changes by that edge's shift.", "The level (+2/0) takes more than one electron at once, but there the charge +1 lies 0.03 eV higher, so near that a negative U isn't shown. At the level (−2/−3) the hole is localised on a single O (one with 3 Y neighbours). Its energy is taken from the orbital that it empties, in the distorted cell with that orbital filled, since r²SCAN would spread it out, and moves with the valence-band top from r²SCAN to HSE06.", "At a charge of −3, its 6 nearest O (at first 2.31 to 2.38 Å away) move about 0.35 Å outwards. At a charge of 0, with one unpaired electron and 87% of the atoms' spin on two O, one O atom nearby moves 1.3 Å towards the site, and then has 1 O at 1.37 Å. At a charge of +2, with one unpaired electron and 66% of the atoms' spin on two O, one O atom nearby moves 2.6 Å, into the empty site, and then has 2 O at 1.35 to 1.44 Å, while one other O atom moves 1.4 Å towards the site. At a charge of −2 the defect has the localised hole. 78% of its orbital is on one O. The O's 3 bonds to Y, of 2.11 to 2.23 Å, lengthen by 0.16 Å.", "At a charge of −1 it or the atoms near it can rearrange, but the best such structure that was found misses being stable by 0.44 eV where it comes nearest: one O atom nearby moves 1.0 Å, and then has 1 O at 1.53 Å.", "Where a closed shell's last filled and first empty orbitals lay close in energy and were at least partly localised, our DFT code relaxed it in r²SCAN both without spin and as a triplet. For the charge of +3, where they lay 0.15 eV apart, the triplet was then relaxed in VASP too, and there it lies 0.61 eV lower than the closed shell, and so takes its place. No state with opposed spins and no net moment was sought.", "These further numbers aren't settled. A state at a charge of +3 isn't counted, since this method can't put a further, loosely held hole on the same footing as the trapped first one. If it is counted, then by r²SCAN's own states, at +3, +2, +1, 0, −1, −2 and −3, without the trapped one, (+3/+2) lies 0.71 eV above the valence-band top.", "The closed shell at a charge of −1 came out unstable beside a stable open one, from whose structure it wasn't started. So a lower form or spin of it may have been missed, and its energy and levels aren't settled. A separate search, for the crystal's neutral vacancies, which our DFT code relaxed from a learned potential's guesses, found this defect lower at a charge of 0, though perhaps on another site. So a stable charge or a level may be missing or wrong here. By this method a hole also traps itself in the perfect crystal, by 0.67 eV, so no more than the rest of its depth binds it to the defect.", "These numbers aren't settled, and are only for information. With the Fermi level at the valence-band top, the formation energy came out at 6.95 eV at a charge of −1.", "O₂ is taken as no richer than at 1000 K and 1 bar, and all else is at 0 K. With the Fermi level near enough to the conduction-band bottom its energy is below zero, so it would form until it had pushed the Fermi level back.", "By this method, the last hole at a charge of +2 is bound hardly more deeply, if at all, than one that traps itself in the perfect crystal, which gains 0.67 eV with its self-interaction avoided. So it may belong or pass to the host, and that charge may not be stable. Only the nearest neighbours are listed, so longer bonds may be left out. In such a compound of Ta, HSE06's gap may be too wide as well as too narrow, and the levels' depths err with it. The edges' error also passes into the formation energies of charged states, and of those with a shallow or localised carrier.", "Another form of this crystal is 1 meV per atom lower, so this one may be unstable to a distortion that this supercell can't hold.", "At some charges this defect may have a lower structure than the one that is described here, on this site or another. So the values that this is likeliest to change aren't given, and the others are for the structures that were found."]}, "run_times": {"this_property": ["Our DFT code, r²SCAN single point (22 atoms, 36 k-points): 15 s on 4 vCPUs (AMD EPYC).", "Our DFT code, HSE06 single point with band energies (22 atoms, 3×3×3 k-mesh, bands at 4 k-points): 82 s on 16 vCPUs (AMD EPYC).", "Our DFT code, r²SCAN single point with band energies (22 atoms, 64 k-points, bands at 4 k-points): 20 s on 4 vCPUs (AMD EPYC).", "Our DFT code, r²SCAN DFPT Γ-point phonons, permittivity and Born charges with their ground state (22 atoms, 36 k-points, further k-points of its own for the field's response): 81 s on 16 vCPUs (AMD EPYC).", "pydefect, finite-size charge corrections, 81 runs: 1 to 4 s each on 4 vCPUs, summing to 3.2 min.", "Our DFT code, r²SCAN relaxation of a supercell's atoms, to compare its spins, 2 runs (65 atoms, 1 k-point): 2.2 min (7 steps) and 23 min (spin-polarised, 10 steps) on 4 vCPUs (Intel Xeon).", "Its runs, timed or not, include those on the perfect crystal, and any on an element, but not those behind its hull of competing phases."]}}